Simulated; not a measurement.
{"formula": "YMgAlSe4", "space_group": "Imma", "property": "point defect", "of": {"defect": "Er on Y's site"}, "method": {"name": "HSE06 supercell at one k-point, with the atoms held where r²SCAN+rVV10 left them after a search in PBEsol, and corrected for its size, with the 4f electrons of Er held in the core, as many as Er³⁺ has", "program": "VASP 6.6.1, with our DFT code for the band gap and the permittivities, and pydefect 0.10.1 for the correction", "known_error": "This sort of defect wasn't checked systematically, but donors' levels deeper than 0.1 eV were 0.3 eV from measured ones on average, and anion vacancies' 0.5 eV; any level at which the 4f shell of Er gains or loses an electron is missing, and so is any charge that needs one."}, "notes": ["Charges from +2 to −2 were calculated, in a supercell of 56 atoms whose images lie 11.1 Å apart. There, at one mean-value k-point, away from Γ, VASP relaxed 14 defect structures with PBEsol, and then, with r²SCAN+rVV10, the best at each charge that the defect held. A relaxation stops, often at its first step in the second functional, once it is predicted to gain under 4 meV more in the first or 8 meV in the second, and that gain is counted. One that runs out of steps may have up to 50 meV left. The size correction (after Kumagai and Oba) uses a static permittivity of 11.8 to 13.5 by axis.", "VASP then ran HSE06 on one of the defect's structures and on the perfect cell, with the atoms held. Those are the states that were stable in r²SCAN or might become so, and the hybrid hasn't tested any other charge. The valence-band top is the perfect cell's highest level, moved by r²SCAN's step from its k-point to the true top, and the gap of 1.4 eV is HSE06's by our DFT code.", "The 4f electrons of Er are held in the core, so any band edge, level or trapping that they would bring is left out.", "An electron that might trap itself beside it wasn't sought. Only the nearest neighbours are listed, so longer bonds may be left out."], "caution": "The crystal's structure or ground state is in some doubt; see the notes after the results.", "structure": {"cell": {"a": 7.867, "b": 7.874, "c": 11.121}, "sites": [["Y", "4c", 0.25, 0.25, 0.25], ["Mg", "4a", 0, 0, 0], ["Al", "4e", 0, 0.25, 0.619], ["Se", "8h", 0, 0.0065, 0.7524], ["Se", "8i", 0.2408, 0.25, 0.9963]], "relaxed_in": "r²SCAN+rVV10", "starting_structure": "a calculated one from the Alexandria database"}, "values": {"host_band_gap_eV": 1.4, "stable_charges": [0], "transition_levels": []}, "ground_state": {"method": "r²SCAN+rVV10", "program": "our DFT code", "energy_above_hull_meV_per_atom": 58, "magnetic_order": "none"}, "notes_on_the_results": {"notes": ["The defect is neutral at every Fermi level, with no level found in the gap. No positive state was found to be stable in the gap. No negative state was found to be stable in the gap.", "Counting from the valence-band top, the study from r²SCAN+rVV10's energies, in the same gap, has no level in the gap.", "At a charge of 0, it has 6 Se at 2.80 Å, where Y had 6 Se at 2.82 Å.", "The remaining notes are on the crystal's structure and ground state.", "At its size, the gap in r²SCAN+rVV10 is typically 20 to 40% too narrow, by our tests, and can be under half the real one."]}, "run_times": {"this_property": ["Our DFT code, r²SCAN single point, 2 runs (14 atoms): 8 s (3×3×3 k-mesh) and 18 s (5×5×5 k-mesh) on 4 vCPUs (AMD EPYC).", "Our DFT code, r²SCAN single point with band energies (14 atoms, 3×3×3 k-mesh, bands at 47 k-points): 10 s on 16 vCPUs (AMD EPYC).", "Our DFT code, r²SCAN single point with band energies, 2 runs (14 atoms): 11 s (3×3×3 k-mesh, bands at 5 k-points) and 13 s (4×4×4 k-mesh, bands at 4 k-points) on 4 vCPUs.", "Our DFT code, HSE06 single point (14 atoms, 48 k-points): 2.2 min on 16 vCPUs (Intel Xeon).", "Our DFT code, r²SCAN DFPT Γ-point phonons, permittivity and Born charges with their ground state (14 atoms, 72 k-points, further k-points of its own for the field's response): 60 s on 16 vCPUs (AMD EPYC).", "pydefect, finite-size charge corrections, 13 runs: 2 to 3 s each on 4 vCPUs (Intel Xeon), summing to 32 s.", "Its runs, timed or not, include those on the perfect crystal, and the semilocal search for the defect's structures."]}}